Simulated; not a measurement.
{"property": "hyperfine couplings of a paramagnetic defect, as ESR and ENDOR would see them", "host": "wurtzite GaN", "formula": "GaN", "defect": "Fe on a site of Ga next to Ge on a site of Ga", "symbol": "Fe_Ga–Ge_Ga", "charge": 0, "spin_S": "2", "method": "Every coupling is calculated by DFT, and not measured, in the plane-wave PAW program VASP 6.6.1 (a patched build), with the tensors as in Szász, Hornos, Marsman and Gali (Phys. Rev. B 88, 075202). Each is under its method's name: the screened hybrid HSE06; DD-PBE0, an unscreened hybrid with a share of 1/ε∞ = 0.184 of exact exchange (with ε∞ from r²SCAN in our DFT code); the meta-GGA r²SCAN; or the GGA PBEsol. With less exact exchange a trapped carrier tends to spread further. The cell has 156 sites, on r²SCAN's lattice from our DFT code, with one mean-value k-point, a cutoff of 405 eV and the PAW files Fe_pv, Ga_d_GW, Ge_d_GW and N. The starting structure and the spin came from an earlier search over sites, shapes and spins, in r²SCAN and HSE06 in our DFT code. HSE06 relaxed it at that spin, aiming at forces under 0.05 eV/Å. Each method was then made self-consistent at that one structure and spin, from HSE06's orbitals. To show the one k-point's error, which is probably smaller in the hybrids, PBEsol was also run on a 2×2×2 Monkhorst–Pack mesh. The contact term includes VASP's perturbative term for the core's polarisation at Fe and N, which VASP finds with a GGA's potential in every method. It leaves out the frozen core's polarisation at Ga and Ge. No zero-field splitting is given, since this method can't give one for spins on heavier atoms or on separate anions. The calculation is scalar-relativistic, with no spin–orbit coupling, and so has no g shift and no orbital term. It has no vibrations either. Nuclear spins, moments and abundances are from EasySpin's table, after Stone (IAEA INDC(NDS)-0658 and 0650).", "lab_check": "For transition-metal guests' own nuclei, the method missed its check against 28 measured couplings: HSE06's median error in a coupling's size was 39%, with 8 within 30%. DD-PBE0's was 39%, r²SCAN's 51% and PBEsol's 48%. Even the 16 d³ and d⁵ ions of V to Fe, which have little orbital moment, were all too small in size in HSE06, by 30 to 57%. The 5 d⁷ and d⁸ ions of Co, Ni and Cu, whose orbital term is left out, were all too large, by 15 to 216%. For nuclei other than transition-metal guests' own, the method passed its check against 73 measured couplings of 45 centres: HSE06's median error in a coupling's size was 7%, with 65 within 30%. DD-PBE0's was 7%, r²SCAN's 10% and PBEsol's 19%. HSE06's median error in 16 measured quadrupole couplings' sizes was 8%, and 58 of 71 centres had the point group of their source's model. Signs weren't checked, and many of the measured values were read from abstracts or from others' tables. Another 8 measured centres have no finished calculation.", "known_error": "In tests in HSE06 on a few centres, the largest coupling of the atom with the most spin changed by up to 7% in a cell twice as large (5 centres, in SiC, AlN, Si₃N₄ and HfO₂), by up to 3% with a higher cutoff and finer grids (9 centres), and by under 1% when relaxed further (10). In the first two of those tests, weaker couplings changed by up to 11% and 6%. All of those were at the Γ point. For five more centres in smaller cells of InGaZnO₄, In₂O₃ and ZnO, three of them at a mean-value point, the higher cutoff and finer grids changed none by over 4%. In narrower gaps the spin reaches further, and the errors are larger: for Se⁺ in Si, in PBEsol, 512 sites on a mesh changed the nearest Si's coupling by about 20%, and a weaker one by over a factor of two. Each PAW file was tested on a few small radicals or free ions, against all-electron X2C in PySCF in the same functional, with the coupling's operator by our own code. Each isotope below has VASP's error in a for the worst test with s-like spin, and for the worst with pure p or d spin, whose a comes from polarisation alone, where there was such a test. Those errors are percentages of the all-electron HSE06 value, and a positive one lies on the side away from zero. With p or d spin, much of r²SCAN's and PBEsol's difference from HSE06 in a is this error in the core's treatment, so b and the atoms' spins compare the functionals more fairly. The field gradients weren't tested in that way. Quadrupole couplings of B, Zn, Ga, Ge and In may be somewhat off. Searching 61 defects again, with three times the random moves, found a lower state at 7 of their 183 stable charges (4%).", "definitions": "Couplings are for H = S·A·I, with the state's whole spin S, and include the sign of the isotope's magnetic moment. The isotropic part a is the contact term. The axial part b is half of the dipolar principal value of largest size, so an axial tensor has a + 2b along its axis and a − b across it. At g = 2, 28.0 MHz splits a line by 1 mT. Vzz is the electric field gradient's principal value of largest size, and η is |Vxx − Vyy|/|Vzz|. In the methods other than HSE06, b and Vzz are from the principal values whose axes lie nearest to HSE06's. An atom's spin is the net spin, in electrons, of all the space that is nearer to it than to any other atom, so a vacancy's is shared among its neighbours. The parts by angular momentum are those within its PAW sphere, which misses much of a diffuse orbital and can take in some of a neighbour's. Places are in Å from the defect's middle. They and the axes are in the Cartesian frame of the primitive cell below. A small v is a vacancy.", "notes": ["Spin lies in the d shell of Fe. Except in high-spin d⁵ and octahedral d³, the missing orbital term can change its couplings by up to a factor of three, or even their sign."], "structure_in_HSE06": {"in_words": "One Fe lies on a 4-fold site of Ga, with 4 N at 2.02 to 2.10 Å. One Ge lies on a 4-fold site of Ga, with 4 N at 1.83 to 1.89 Å. Those two atoms are 3.22 Å apart.", "atoms_as_element_x_y_z_spin": ["Fe 1.61 0.02 0.00 3.64", "Ge -1.61 -0.02 0.00 0.00", "N -0.15 -0.93 -0.64 0.05", "N -1.61 1.77 -0.61 0.00", "N -3.17 -0.89 -0.61 0.00", "N -1.61 -0.01 1.89 0.00", "N 1.57 1.92 -0.67 0.07", "N 3.25 -0.97 -0.64 0.06", "N 1.59 -0.01 2.05 0.06"]}, "spin_on_all_atoms_by_element": {"HSE06": {"Fe": 3.64, "Ga": 0.07, "Ge": 0.0, "N": 0.28}, "DD-PBE0": {"Fe": 3.6, "Ga": 0.08, "Ge": 0.01, "N": 0.32}, "r²SCAN": {"Fe": 3.55, "Ga": 0.08, "Ge": 0.0, "N": 0.37}, "PBEsol": {"Fe": 3.43, "Ga": 0.1, "Ge": 0.01, "N": 0.46}, "PBEsol on the mesh": {"Fe": 3.42, "Ga": 0.1, "Ge": 0.01, "N": 0.47}}, "isotopes": {"⁵⁷Fe": {"I": "1/2", "γ/2π_MHz/T": 1.379, "natural_abundance_percent": 2.119, "tests_on_radicals": {"with pure d spin": {"all_electron_a_in_HSE06_MHz": -40.0, "VASP's_error_percent": {"HSE06": -3, "r²SCAN": 23, "PBEsol": 2}}}}, "⁷³Ge": {"I": "9/2", "γ/2π_MHz/T": -1.49, "Q_barn": -0.19, "natural_abundance_percent": 7.73, "tests_on_radicals": {"with s-like spin": {"all_electron_a_in_HSE06_MHz": -209, "VASP's_error_percent": {"HSE06": -3, "r²SCAN": -4, "PBEsol": 0}}, "with pure p spin": {"all_electron_a_in_HSE06_MHz": -60.2, "VASP's_error_percent": {"HSE06": -12, "r²SCAN": -18, "PBEsol": 1}}, "VASP's_error_in_b_in_HSE06_percent": -1}}, "⁶⁹Ga": {"I": "3/2", "γ/2π_MHz/T": 10.248, "Q_barn": 0.171, "natural_abundance_percent": 60.108, "tests_on_radicals": {"with s-like spin": {"all_electron_a_in_HSE06_MHz": 1783, "VASP's_error_percent": {"HSE06": -1, "r²SCAN": -3, "PBEsol": 0}}, "with pure p spin": {"all_electron_a_in_HSE06_MHz": -310, "VASP's_error_percent": {"HSE06": 22, "r²SCAN": 31, "PBEsol": 5}}, "VASP's_error_in_b_in_HSE06_percent": -2}}, "¹⁴N": {"I": "1", "γ/2π_MHz/T": 3.078, "Q_barn": 0.02044, "natural_abundance_percent": 99.632, "tests_on_radicals": {"with s-like spin": {"all_electron_a_in_HSE06_MHz": 127, "VASP's_error_percent": {"HSE06": 2, "r²SCAN": 13, "PBEsol": 5}}, "with pure p spin": {"all_electron_a_in_HSE06_MHz": 26.2, "VASP's_error_percent": {"HSE06": 6, "r²SCAN": 67, "PBEsol": 22}}, "VASP's_error_in_b_in_HSE06_percent": 3}}}, "about_the_shells": "No symmetry was imposed on the runs. The approximate point group has those of the crystal's operations that keep the nearby atoms within 0.07 Å (0.2 Å in a flexible network, if its bonds match), and the main spins and their couplings within 15%, in HSE06 or on a mesh if one was run. Spins and tensors are averaged over it, since the supercell and its k-point often have less symmetry than the defect. Where they split like nuclei by more than that, the group found is too low. A shell is the nuclei of one element that lie about as far from the defect's middle and whose principal values match within about 5% of the largest, by symmetry or by chance. Its values are their mean, and its place, neighbours and axis are those of one of them. Only the defect's own atoms, those with the most spin and the most strongly coupled are given, and none that lies nearly as close to the defect's image in the next cell. The values are for one frozen structure, whose spin can be gathered on fewer atoms than ESR finds. A real centre that hops or tunnels between like distortions shows their average, and one on another of the host's sites may differ.", "approximate_point_group": "C1", "shells": [{"nucleus": "⁵⁷Fe", "count": 1, "role": "the defect's own and the one with the most spin in HSE06", "place_Å": "1.61 0.02 0.00", "neighbours": "4 N at 2.02 to 2.10 Å", "spin_on_each_atom": {"HSE06": 3.644, "DD-PBE0": 3.601, "r²SCAN": 3.549, "PBEsol": 3.428, "PBEsol on the mesh": 3.425}, "spin_in_its_sphere_in_HSE06": {"s": 0.022, "p": 0.064, "d": 3.448}, "isotropic_a_MHz": {"HSE06": -14.1, "DD-PBE0": -13.6, "r²SCAN": -10.2, "PBEsol": -11.2, "PBEsol on the mesh": -11.2}, "core's_part_of_a_in_HSE06_MHz": -29.5, "axial_b_MHz": {"HSE06": 5.66, "DD-PBE0": 5.58, "r²SCAN": 5.18, "PBEsol": 5.01, "PBEsol on the mesh": 5.17}, "principal_values_in_HSE06_MHz": [-21.7, -17.9, -2.82], "axis_of_b_in_HSE06": "0.65 -0.55 0.52"}, {"nucleus": "⁷³Ge", "count": 1, "role": "the defect's own", "place_Å": "-1.61 -0.02 0.00", "from_the_nearest_atom_with_the_most_spin_Å": 3.22, "neighbours": "4 N at 1.83 to 1.89 Å", "spin_on_each_atom": {"HSE06": 0.004, "DD-PBE0": 0.005, "r²SCAN": 0.003, "PBEsol": 0.005, "PBEsol on the mesh": 0.005}, "spin_in_its_sphere_in_HSE06": {"p": 0.001, "d": 0.002}, "isotropic_a_MHz": {"HSE06": 0.1, "DD-PBE0": 0.16, "r²SCAN": 1.25, "PBEsol": 2.1, "PBEsol on the mesh": 1.81}, "axial_b_MHz": {"HSE06": -0.06, "DD-PBE0": -0.06, "r²SCAN": -0.07, "PBEsol": -0.07, "PBEsol on the mesh": -0.07}, "principal_values_in_HSE06_MHz": [0.21, 0.12, -0.03], "axis_of_b_in_HSE06": "0.99 0.16 -0.03", "quadrupole_coupling_eQVzz/h_MHz": {"HSE06": 18.7, "DD-PBE0": 18.4, "r²SCAN": 17.8, "PBEsol": 16.8, "PBEsol on the mesh": 16.9}, "η_in_HSE06": 0.21}, {"nucleus": "⁶⁹Ga", "count": 1, "place_Å": "3.18 -0.93 -2.56", "from_the_nearest_atom_with_the_most_spin_Å": 3.15, "neighbours": "4 N at 1.92 to 1.96 Å", "spin_on_each_atom": {"HSE06": 0.007, "DD-PBE0": 0.007, "r²SCAN": 0.008, "PBEsol": 0.01, "PBEsol on the mesh": 0.01}, "spin_in_its_sphere_in_HSE06": {"s": 0.002, "p": 0.003, "d": 0.002}, "isotropic_a_MHz": {"HSE06": 10.3, "DD-PBE0": 11.1, "r²SCAN": 12.3, "PBEsol": 14.4, "PBEsol on the mesh": 14.9}, "axial_b_MHz": {"HSE06": 0.78, "DD-PBE0": 0.81, "r²SCAN": 0.84, "PBEsol": 0.98, "PBEsol on the mesh": 0.98}, "principal_values_in_HSE06_MHz": [11.8, 9.9, 9.07], "axis_of_b_in_HSE06": "-0.14 0.09 0.99", "quadrupole_coupling_eQVzz/h_MHz": {"HSE06": -8.36, "DD-PBE0": -8.16, "r²SCAN": -7.61, "PBEsol": -7.19, "PBEsol on the mesh": -7.15}, "η_in_HSE06": 0.1}, {"nucleus": "⁶⁹Ga", "count": 1, "place_Å": "3.17 2.75 0.00", "from_the_nearest_atom_with_the_most_spin_Å": 3.15, "neighbours": "4 N at 1.92 to 1.96 Å", "spin_on_each_atom": {"HSE06": 0.008, "DD-PBE0": 0.009, "r²SCAN": 0.01, "PBEsol": 0.013, "PBEsol on the mesh": 0.013}, "spin_in_its_sphere_in_HSE06": {"s": 0.002, "p": 0.003, "d": 0.003}, "isotropic_a_MHz": {"HSE06": 9.69, "DD-PBE0": 10.6, "r²SCAN": 11.7, "PBEsol": 14.1, "PBEsol on the mesh": 13.7}, "axial_b_MHz": {"HSE06": 0.72, "DD-PBE0": 0.75, "r²SCAN": 0.77, "PBEsol": 0.9, "PBEsol on the mesh": 0.91}, "principal_values_in_HSE06_MHz": [11.1, 9.46, 8.49], "axis_of_b_in_HSE06": "0.73 0.63 0.26", "quadrupole_coupling_eQVzz/h_MHz": {"HSE06": -9.13, "DD-PBE0": -8.91, "r²SCAN": -8.41, "PBEsol": -7.82, "PBEsol on the mesh": -7.81}, "η_in_HSE06": 0.29}, {"nucleus": "⁶⁹Ga", "count": 1, "place_Å": "3.17 -0.92 2.61", "from_the_nearest_atom_with_the_most_spin_Å": 3.19, "neighbours": "4 N at 1.91 to 1.96 Å", "spin_on_each_atom": {"HSE06": 0.006, "DD-PBE0": 0.006, "r²SCAN": 0.006, "PBEsol": 0.009, "PBEsol on the mesh": 0.009}, "spin_in_its_sphere_in_HSE06": {"s": 0.002, "p": 0.003, "d": 0.002}, "isotropic_a_MHz": {"HSE06": 8.15, "DD-PBE0": 8.85, "r²SCAN": 9.77, "PBEsol": 11.5, "PBEsol on the mesh": 11.3}, "axial_b_MHz": {"HSE06": 0.73, "DD-PBE0": 0.76, "r²SCAN": 0.77, "PBEsol": 0.91, "PBEsol on the mesh": 0.91}, "principal_values_in_HSE06_MHz": [9.61, 7.92, 6.92], "axis_of_b_in_HSE06": "0.78 -0.42 0.47", "quadrupole_coupling_eQVzz/h_MHz": {"HSE06": -10.4, "DD-PBE0": -10.2, "r²SCAN": -9.81, "PBEsol": -9.06, "PBEsol on the mesh": -9.12}, "η_in_HSE06": 0.31}, {"nucleus": "⁶⁹Ga", "count": 1, "place_Å": "0.01 2.76 0.01", "from_the_nearest_atom_with_the_most_spin_Å": 3.17, "neighbours": "4 N at 1.90 to 2.00 Å", "spin_on_each_atom": {"HSE06": 0.007, "DD-PBE0": 0.008, "r²SCAN": 0.009, "PBEsol": 0.012, "PBEsol on the mesh": 0.012}, "spin_in_its_sphere_in_HSE06": {"s": 0.002, "p": 0.002, "d": 0.003}, "isotropic_a_MHz": {"HSE06": 8.01, "DD-PBE0": 8.85, "r²SCAN": 9.77, "PBEsol": 14.0, "PBEsol on the mesh": 12.6}, "axial_b_MHz": {"HSE06": 0.55, "DD-PBE0": 0.56, "r²SCAN": 0.55, "PBEsol": 0.64, "PBEsol on the mesh": 0.64}, "principal_values_in_HSE06_MHz": [9.11, 7.91, 7.0], "quadrupole_coupling_eQVzz/h_MHz": {"HSE06": 17.9, "DD-PBE0": 17.7, "r²SCAN": 17.2, "PBEsol": 16.7, "PBEsol on the mesh": 16.8}, "η_in_HSE06": 0.9}, {"nucleus": "⁶⁹Ga", "count": 1, "place_Å": "-0.02 -2.76 0.01", "from_the_nearest_atom_with_the_most_spin_Å": 3.22, "neighbours": "4 N at 1.94 to 1.95 Å", "spin_on_each_atom": {"HSE06": 0.006, "DD-PBE0": 0.006, "r²SCAN": 0.007, "PBEsol": 0.009, "PBEsol on the mesh": 0.009}, "spin_in_its_sphere_in_HSE06": {"s": 0.001, "p": 0.001, "d": 0.002}, "isotropic_a_MHz": {"HSE06": 6.33, "DD-PBE0": 7.01, "r²SCAN": 7.66, "PBEsol": 9.45, "PBEsol on the mesh": 8.38}, "axial_b_MHz": {"HSE06": 0.56, "DD-PBE0": 0.57, "r²SCAN": 0.56, "PBEsol": 0.63, "PBEsol on the mesh": 0.63}, "principal_values_in_HSE06_MHz": [7.45, 6.16, 5.38], "axis_of_b_in_HSE06": "0.27 0.95 -0.14", "quadrupole_coupling_eQVzz/h_MHz": {"HSE06": -5.28, "DD-PBE0": -5.26, "r²SCAN": -5.27, "PBEsol": -5.2, "PBEsol on the mesh": -5.22}, "η_in_HSE06": 0.98}, {"nucleus": "¹⁴N", "count": 1, "place_Å": "-0.15 -0.93 -0.64", "from_the_nearest_atom_with_the_most_spin_Å": 2.1, "neighbours": "1 Ge at 1.83 Å, 2 Ga at 1.95 Å and 1 Fe at 2.10 Å", "spin_on_each_atom": {"HSE06": 0.048, "DD-PBE0": 0.053, "r²SCAN": 0.061, "PBEsol": 0.076, "PBEsol on the mesh": 0.076}, "spin_in_its_sphere_in_HSE06": {"s": 0.004, "p": 0.02}, "isotropic_a_MHz": {"HSE06": 2.9, "DD-PBE0": 2.98, "r²SCAN": 3.82, "PBEsol": 2.82, "PBEsol on the mesh": 2.9}, "core's_part_of_a_in_HSE06_MHz": -0.39, "axial_b_MHz": {"HSE06": 0.57, "DD-PBE0": 0.6, "r²SCAN": 0.67, "PBEsol": 0.73, "PBEsol on the mesh": 0.72}, "principal_values_in_HSE06_MHz": [4.04, 2.51, 2.13], "axis_of_b_in_HSE06": "0.81 0.51 0.30", "quadrupole_coupling_eQVzz/h_MHz": {"HSE06": -1.79, "DD-PBE0": -1.75, "r²SCAN": -1.71, "PBEsol": -1.54, "PBEsol on the mesh": -1.53}, "η_in_HSE06": 0.86}], "agreement_between_methods": {"about": "Each is against HSE06. The overlap is 1 − Σ|s − s′|/Σ(|s| + |s′|) over all atoms, and is 1 where their spins are the same. The counts and the mean are over the shells above that have a principal value of 5 MHz or more in HSE06, and the mean is of the changes' sizes, in the principal value whose axis lies nearest to that of HSE06's largest.", "DD-PBE0": {"overlap_of_the_atoms'_spins": 0.99, "shells_with_the_same_sign_of_a": "6 of 6", "same_strongest_shell": true, "mean_change_in_the_largest_principal_value_percent": 8}, "r²SCAN": {"overlap_of_the_atoms'_spins": 0.98, "shells_with_the_same_sign_of_a": "6 of 6", "same_strongest_shell": true, "mean_change_in_the_largest_principal_value_percent": 19}, "PBEsol": {"overlap_of_the_atoms'_spins": 0.94, "shells_with_the_same_sign_of_a": "6 of 6", "same_strongest_shell": true, "mean_change_in_the_largest_principal_value_percent": 41}}, "host_crystal": {"space_group": "P6_3mc", "primitive_cell_Å": ["3.1839 0.0000 0.0000", "-1.5920 2.7574 0.0000", "0.0000 0.0000 5.1846"], "supercell_matrix": [[3, -1, 1], [-2, -3, 2], [1, -2, -2]], "nearest_image_Å": 12.6}, "run_times": ["a rough start in PBEsol or PBEsol+U, an HSE06 relaxation, and the couplings in HSE06 and then in the three other methods, and in PBEsol on a mesh, in VASP (156 atoms): 18,168 s on 32 vCPUs (Intel Xeon)."]}